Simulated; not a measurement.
{"formula": "MnAs2Te4", "space_group": "C2/m", "property": "band gap", "method": {"name": "HSE06, without phonons or spin–orbit coupling, but for the values that name the coupling", "program": "dft", "known_error": "In our tests on eight chalcogenides of divalent manganese, HSE06 missed the measured gap by 0.3 eV on average, and was about 1 eV too narrow in the one oxide."}, "notes": ["Whether the gap is direct is judged in the zone of the magnetic cell, which is twice as large as the crystal's primitive cell and folds its bands.", "HSE06 can hold up moments and open a false gap in a compound that is really a metal, as many with one d electron or a mixed valence are.", "That is with the moments along c, and is only an estimate, since a magnet's band edges may be other states in the two methods.", "The remaining notes are on the crystal's structure and ground state.", "r²SCAN+rVV10 can choose the wrong magnetic order, or give one to a crystal that really has none."], "caution": "The crystal's structure or ground state is in some doubt; see the notes after the results.", "values": {"band_gap_eV": 0.87, "gap_type": "indirect", "least_direct_gap_eV": 1.05, "band_gap_with_spin_orbit_eV": 0.83}, "structure": {"cell": {"a": 13.848, "b": 4.061, "c": 15.848, "beta": 116.99}, "sites": [["Mn", "2a", 0, 0, 0], ["Mn", "2c", 0, 0, 0.5], ["As", "4i", 0.2332, 0, 0.3823], ["As", "4i", 0.3601, 0, 0.126], ["Te", "4i", 0.0134, 0, 0.1818], ["Te", "4i", 0.1832, 0, 0.6839], ["Te", "4i", 0.3333, 0, 0.9499], ["Te", "4i", 0.3962, 0, 0.5582]], "relaxed_in": "r²SCAN+rVV10", "starting_structure": "a guess, made by putting other elements into a known structure and scaling its cell"}, "ground_state": {"method": "r²SCAN+rVV10", "program": "dft", "energy_above_hull_meV_per_atom": 41, "band_gap_eV": 0.51, "band_gap_with_spin_orbit_eV": 0.46, "magnetic_order": "antiferromagnetic"}, "notes_on_the_results": {"notes": ["The gap with spin–orbit coupling is HSE06's, less the 0.04 eV that the coupling takes from the gap in r²SCAN+rVV10 on this structure.", "The remaining notes are on the crystal's structure and ground state.", "Another structure of this formula, one built by analogy in space group R-3m, lies 8 meV per atom below the crystal."]}, "run_times": {"this_property": ["HSE06 single point with band energies (28 atoms, 8 k-points, bands at 10 k-points, spin-polarised): 88 s on 32 vCPUs (AMD EPYC).", "PBEsol+U single point (28 atoms, 4 k-points, spin-polarised): 16 s on 4 vCPUs (AMD EPYC).", "HSE06 single point (28 atoms, 8 k-points, spin-polarised): 32 s on 32 vCPUs (AMD EPYC).", "Together these used 65 vCPU-minutes."]}}